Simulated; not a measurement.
{"formula": "Cu2FeO4", "space_group": "Pm", "property": "a calculation that gave no result", "of": {"calculation": "the spins' linear response", "settings": {"transition": "Néel", "functional": "r2SCAN"}}, "method": {"name": "the spins' linear response, for the crystal as relaxed in r²SCAN+U (U = 3 eV on Cu and 2.5 eV on Fe)", "program": "dft"}, "notes": ["The remaining notes are on the crystal's structure and ground state.", "In our tests on ten oxides and oxychlorides of divalent Cu, the gap in r²SCAN with a U missed measured ones by 0.4 eV on average, and was from 1.0 too narrow to 0.4 too wide.", "r²SCAN+U can choose the wrong magnetic order, or give one to a crystal that really has none.", "Where Cu is beyond divalent, the gap and the moments can be false: r²SCAN with a U gave both to LaCuO₃, whose films are paramagnetic metals (Wang et al., arXiv:2504.07369, 2025).", "With a U, an order of the d orbitals can distort a crystal far more than it really does."], "structure": {"cell": {"a": 6.071, "b": 6.135, "c": 7.694, "beta": 90.15}, "sites": [["Cu", "1a", 0, 0, 0], ["Cu", "1a", 0.4961, 0, 0.7704], ["Cu", "1b", 0.0033, 0.5, 0.2733], ["Cu", "1b", 0.5059, 0.5, 0.4854], ["Cu", "2c", 0.5017, 0.2497, 0.1358], ["Cu", "2c", 0.9971, 0.2516, 0.638], ["Fe", "1a", 0.2455, 0, 0.3858], ["Fe", "1a", 0.7496, 0, 0.3852], ["Fe", "1b", 0.2471, 0.5, 0.8834], ["Fe", "1b", 0.7473, 0.5, 0.8868], ["O", "1a", 0.2143, 0, 0.6439], ["O", "1a", 0.2837, 0, 0.1292], ["O", "1a", 0.7174, 0, 0.1255], ["O", "1a", 0.7839, 0, 0.6459], ["O", "1b", 0.2135, 0.5, 0.6274], ["O", "1b", 0.2851, 0.5, 0.1445], ["O", "1b", 0.7172, 0.5, 0.1485], ["O", "1b", 0.778, 0.5, 0.6265], ["O", "2c", 0.4969, 0.2124, 0.393], ["O", "2c", 0.4982, 0.2838, 0.8803], ["O", "2c", 0.9981, 0.2155, 0.3803], ["O", "2c", 0.9984, 0.2839, 0.8945]], "relaxed_in": "r²SCAN+U (U = 3 eV on Cu and 2.5 eV on Fe)", "starting_structure": "a calculated one, made by putting other elements into a structure from the Materials Project or the Crystallography Open Database and relaxing it with the learned potential PET-OMat"}, "ground_state": {"method": "r²SCAN+U", "program": "dft", "energy_above_hull_meV_per_atom": 110, "magnetic_order": "antiferromagnetic"}, "notes_on_the_results": {"notes": ["The calculation in r²SCAN gave no ordering temperature. The response leaves out the U with which the crystal was relaxed. The response couldn't be completed, as happens where a moment dies on the finer mesh or the state is unstable, so there are no values.", "The remaining notes are on the crystal's structure and ground state.", "The crystal's structure is within 0.1 Å of space group Imma.", "The crystal's relaxation began in space group Imma with 14 atoms in the primitive cell, and didn't keep that symmetry.", "Another structure of this formula, one from Alexandria in space group I4_1/amd, lies 11 meV per atom below the crystal."]}, "run_times": {"this_calculation": ["r²SCAN single point (56 atoms, 32 k-points, spin-polarised, light settings): 2.3 min on 16 vCPUs (AMD EPYC).", "r²SCAN single point with exchange couplings, stopped by an error (56 atoms, 160 k-points, spin-polarised): 1.9 h on 32 vCPUs (AMD EPYC).", "Together these used 63 vCPU-hours."]}}